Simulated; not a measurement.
{"formula": "Fe2NiPt9", "space_group": "P4/mmm", "property": "plasma frequency and Fermi velocity", "method": {"name": "r²SCAN", "program": "The DFT code and BoltzTraP2 26.3.1", "known_error": "In our tests on 28 metals, its plasma frequencies missed the measured ones by 13% in the median and were mostly too high, most of all in the magnets Fe and FeSn, at 1.7 and 2.6 times the measured."}, "notes": ["BoltzTraP2 interpolated the bands from 5066 irreducible k-points. The sums over the Fermi surface are at 300 K, without spin–orbit coupling. The plasma frequency is Drude's, unscreened. All electrons are taken to have one mean free path λ, which isn't calculated. Correlations that make electrons heavier are left out.", "These are the figures of the magnetic order that is given, and can change much with that order.", "The remaining notes are on the crystal's structure and ground state.", "r²SCAN puts the magnetic metals Cr, Fe and Co too low in energy beside many of their compounds, so one that has been made can seem unstable, most of all where that element is among its competing phases.", "r²SCAN can give a metal moments that are too large, or that the real one lacks, and can choose the wrong order."], "structure": {"cell": {"a": 3.88, "c": 11.592}, "sites": [["Fe", "2g", 0, 0, 0.3285], ["Ni", "1a", 0, 0, 0], ["Pt", "1c", 0.5, 0.5, 0], ["Pt", "2e", 0, 0.5, 0.5], ["Pt", "2h", 0.5, 0.5, 0.3334], ["Pt", "4i", 0, 0.5, 0.167]], "relaxed_in": "r²SCAN", "starting_structure": "a calculated one from the Alexandria database"}, "values": {"plasma_frequency_eV": 5.37, "rms_fermi_velocity_1e5_m_per_s": 4.69, "resistivity_times_mean_free_path_1e-16_ohm_m2": 9.35, "lowest_plasma_frequency_eV": 5.07, "highest_plasma_frequency_eV": 5.51, "resistivity_times_mean_free_path_along_best_axis_1e-16_ohm_m2": 8.62, "resistivity_times_mean_free_path_along_worst_axis_1e-16_ohm_m2": 11.3, "spin_polarisation_of_current_percent": 36}, "ground_state": {"method": "r²SCAN", "program": "dft", "energy_above_hull_meV_per_atom": 13, "magnetic_order": "ferromagnetic"}, "notes_on_the_results": {"notes": ["The plasma frequency is 5.51 eV in the ab plane and 5.07 along c, with a root mean square of 5.37.", "The resistivity times λ is 8.62 × 10⁻¹⁶ Ω m² in the ab plane and 11.3 along c, with a harmonic mean of 9.35.", "The mean plasma frequency is 4.43 eV for the majority spin and 3.04 eV for the minority spin, which add in squares. In these sums the two spins have 0.32 and 0.41 states per eV and atom, with root-mean-square velocities of 5.81 and 3.55 × 10⁵ m/s. With one relaxation time, the current's spin polarisation is 36%, in favour of the majority spin."]}, "run_times": {"this_property": ["r²SCAN single point with band energies, 33 runs (12 atoms, 486 k-points, spin-polarised): from 23 s (bands at 56 k-points) to 60 s (bands at 320 k-points) on 16 vCPUs (AMD EPYC), summing to 26 min.", "BoltzTraP2, band interpolation and Boltzmann transport, 5 runs (12 atoms): from 14 s (23 bands, 56 irreducible k-points) to 50 s (24 bands, 1,836 irreducible k-points) on 4 vCPUs (AMD EPYC), summing to 2.1 min.", "BoltzTraP2, band interpolation and Boltzmann transport (12 atoms, 24 bands, 5,066 irreducible k-points): 3.8 min on 32 vCPUs (AMD EPYC).", "Together these used 9.1 vCPU-hours."]}}